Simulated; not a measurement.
{"formula": "Ag3FePd3O8", "space_group": "C2/m", "property": "Bader charges", "method": {"name": "r²SCAN+U (U = 2.5 eV on Fe), with Bader's analysis of the density", "program": "our DFT code", "known_error": "In our tests on over 100 crystals, our DFT code's and VASP's mean charges of an element differed by 0.01 e in the median, and by about 0.3 e at most, in perchlorates, where our DFT code's match a calculation with all the electrons."}, "notes": ["Sites are numbered by element in the order of the structure's list, and are given only where an element's atoms differ by 0.05 e or more.", "A Bader charge is not an oxidation state: in a salt it's usually smaller, and in an alloy it also counts how the atoms share the space.", "Our own script averages the atoms' charges, and gives any maximum of the density on a bond between two like atoms of a non-metal or metalloid to those atoms.", "Electrons between the atoms, as in an electride, count as an atom's unless the density has a maximum there.", "The remaining notes are on the crystal's structure and ground state.", "r²SCAN+U can choose the wrong magnetic order, or give one to a crystal that really has none."], "caution": "The crystal's structure or ground state is in some doubt; see the notes after the results.", "values": {"mean_charges_e": {"Ag": 0.57, "Fe": 1.89, "Pd": 1.34, "O": -0.96}, "charges_of_unlike_sites_e": {"Pd1": 1.25, "Pd2": 1.39, "O1": -0.9, "O2": -0.95, "O3": -0.99}, "mean_basin_volumes_Å3": {"Ag": 22.3, "Fe": 8.0, "Pd": 11.8, "O": 12.0}}, "structure": {"cell": {"a": 10.705, "b": 6.158, "c": 7.156, "beta": 118.77}, "sites": [["Ag", "2a", 0, 0, 0], ["Ag", "4e", 0.25, 0.25, 0], ["Fe", "2d", 0, 0.5, 0.5], ["Pd", "2c", 0, 0, 0.5], ["Pd", "4f", 0.25, 0.25, 0.5], ["O", "4i", 0.1202, 0, 0.3227], ["O", "4i", 0.3828, 0, 0.653], ["O", "8j", 0.1366, 0.2487, 0.6636]], "relaxed_in": "r²SCAN+U (U = 2.5 eV on Fe)", "starting_structure": "a calculated one from the Alexandria database"}, "ground_state": {"method": "r²SCAN+U", "program": "our DFT code", "energy_above_hull_meV_per_atom": 90, "magnetic_order": "antiferromagnetic", "kind_of_order_is_decided_in_this_method": false}, "notes_on_the_results": {"notes": ["The remaining notes are on the crystal's structure and ground state.", "Started from a learned potential's guess instead, DFT relaxes the crystal into another form, with space group C2/m and 13.91 Å³ per atom, which is 3 meV per atom lower.", "The crystal comes out as a metal with its U, which suits insulators: a U favours moments, and an order of charges or orbitals that would open a gap can be missed."]}, "run_times": {"this_property": ["Our DFT code, r²SCAN+U single point with Bader charges (30 atoms, 240 k-points, spin-polarised): 4.6 min on 16 vCPUs (Intel Xeon)."]}}